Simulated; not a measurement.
{"formula": "CaSnO3", "space_group": "Imma", "property": "orbital make-up of the electronic states", "method": {"name": "r²SCAN, with Löwdin's projections of the states", "program": "our DFT code", "known_error": "In our tests on 61 crystals, our DFT code and VASP agreed within 0.05 eV on a centre and 1 point on a share nine times in ten, but another choice of orbitals often changes a share by 10 to 60% of itself, and typically moves a centre by 0.1 eV, or by 0.3 for an early metal's d and 0.7 for a metal's p."}, "notes": ["Our DFT code projects the states on free atoms' orbitals, made orthogonal by Löwdin's method, and our own script averages over energy, so counts and shares are approximate.", "A shell's centre is the mean energy of the middle 80% of its filled states, over all its element's atoms, and its marks are the means around their 10% and 90% points. Its count includes its share of the bonds, so a formally empty shell has one too.", "What a shell has below the lowest energy that is counted, as in the 2s bands of N, O and F, is left out, so its count can be short.", "Energies are from the valence-band top, and states are counted down to −12 eV, or −17 for Sn 5s. A shell may have gaps between its marks, so its centre is a mean and needn't be a level. Weight in a distant band can pull a mark far out, and the centre too.", "The shares of the highest filled and the lowest empty state are means over any states that are degenerate with them. Those within 0.3 eV can differ, since a flatter band nearby can outweigh that state.", "The rest of the states lies in shells that aren't named, such as most elements' outer s, or in no orbital, as between the atoms. At the lowest empty state it is so large that the named shells are a poor description. Most metals' empty p shells aren't projected on, so their neighbours' counts and shares take in part of that weight.", "The empty d shell of Ca is projected on for the shares, and not for the counts.", "The d shell of Ca is wide enough to take in part of the neighbours' states, so its weight in the filled states can be too high.", "These states are calculated without spin–orbit coupling, which would split Sn 5p.", "The remaining notes are on the crystal's structure and ground state.", "The gap in r²SCAN is typically 20 to 30% too narrow, by our tests."], "values": {"filled_shells": {"Sn 5s": {"electrons_per_atom": 0.6, "centre_eV": -6.39, "lower_mark_eV": -10.2, "upper_mark_eV": -3.9}, "Sn 5p": {"electrons_per_atom": 0.9, "centre_eV": -3.56, "lower_mark_eV": -5.4, "upper_mark_eV": -1.9}, "O 2p": {"electrons_per_atom": 5.2, "centre_eV": -1.68, "lower_mark_eV": -4.6, "upper_mark_eV": -0.4}}, "shares_within_0.3_eV_of_the_valence_band_top_percent": {"O 2p": 96, "Ca 3d": 2, "the rest": 2}, "shares_within_0.3_eV_of_the_conduction_band_bottom_percent": {"Sn 5s": 41, "O 2p": 20, "Ca 3d": 2, "Sn 5p": 1, "the rest": 37}, "shares_of_the_highest_filled_state_percent": {"O 2p": 97, "Ca 3d": 2, "the rest": 1}, "shares_of_the_lowest_empty_state_percent": {"Sn 5s": 41, "O 2p": 18, "Ca 3d": 1, "the rest": 40}}, "structure": {"cell": {"a": 5.64, "b": 7.916, "c": 5.608}, "sites": [["Ca", "4e", 0, 0.25, 0.4782], ["Sn", "4a", 0, 0, 0], ["O", "4e", 0, 0.25, 0.8907], ["O", "8g", 0.25, 0.0618, 0.25]], "relaxed_in": "r²SCAN", "starting_structure": "a calculated one from the Open Quantum Materials Database"}, "ground_state": {"method": "r²SCAN", "program": "our DFT code", "energy_above_hull_meV_per_atom": 30, "magnetic_order": "none"}, "notes_on_the_results": {"notes": ["The remaining notes are on the crystal's structure and ground state.", "The crystal lies 30 meV per atom above another structure of this formula, a measured one (COD 9015404) in space group Pnma."]}, "run_times": {"this_property": ["Our DFT code, r²SCAN single point with density of states, 2 runs (10 atoms, 6×6×6 k-mesh, 12×12×12 k-mesh for the density of states): 13 to 14 s each on 16 vCPUs (AMD EPYC).", "Of these, the runs added for the analysis of the shells (methods run: r²SCAN) used 3.7 vCPU-minutes.", "Of these, the runs added for the analysis of the band edges (methods run: r²SCAN) used 3.5 vCPU-minutes.", "A calculation may also rest on runs that weren't added for it."]}}